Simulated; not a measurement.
{"formula": "PbCoRuO6", "space_group": "P312", "property": "band gap", "method": {"name": "HSE06, without phonons or spin–orbit coupling", "program": "dft", "known_error": "In our one test on a magnet of a 4d or 5d metal HSE06's gap was about 2 eV wider than the measured one, and in 44 magnetic insulators of 3d metals it missed by 0.7 eV on average."}, "notes": ["The least direct gap is taken within one spin.", "If this gap lies between the filled and the empty d levels of Co, HSE06 may overstate it, since in pyrite it sets such levels over 1 eV farther apart than GW does (Zhang and Jiang, 2021, Front. Chem. 9, 747972).", "Spin–orbit coupling, which is left out, may narrow or close this gap.", "In our tests on 186 insulators with lead, it took 0.3 eV off the gap in the median, and up to 1.4.", "HSE06's band edges were sought on its k-mesh, at points where the ground state's bands lie at or near their edges, and where its own levels pointed to a narrower gap. So a place that symmetry doesn't fix is usually taken from those bands, and is only rough.", "HSE06 with spin–orbit coupling isn't set up here for magnets.", "An atomic sphere holds only a third to three quarters of a 4d or 5d ion's spin.", "Coordinates of k are in the reciprocal axes of the conventional cell.", "The remaining notes are on the crystal's structure and ground state.", "The magnetic orders were compared without spin–orbit coupling, which is strong on Ru, and can change which is lowest.", "r²SCAN+U can choose the wrong magnetic order, or give one to a crystal that really has none."], "caution": "Some of these results are doubtful; see the notes after them.", "values": {"band_gap_eV": 0.87, "gap_type": "between opposite spins", "valence_top_at": "M", "conduction_bottom_at": "near k = (0.67, −0.33, 0.3)", "least_direct_gap_eV": 0.92, "least_direct_gap_at": "near k = (0.67, −0.33, 0.33)", "band_gap_with_spin_orbit_eV": null, "sizes_of_the_largest_moments_within_atomic_spheres_μB": {"Ru": 1.59, "O": 0.12}}, "structure": {"cell": {"a": 5.003, "c": 4.629}, "sites": [["Pb", "1a", 0, 0, 0], ["Co", "1d", "1/3", "2/3", 0.5], ["Ru", "1f", "2/3", "1/3", 0.5], ["O", "6l", 0.0061, 0.3661, 0.2726]], "relaxed_in": "r²SCAN+U (U = 2.3 eV on Co)", "starting_structure": "a calculated one from the Alexandria database"}, "ground_state": {"method": "r²SCAN+U", "program": "dft", "energy_above_hull_meV_per_atom": 32, "band_gap_eV": 0.0, "band_gap_with_spin_orbit_eV": 0.0, "magnetic_order": "ferromagnetic"}, "notes_on_the_results": {"notes": ["The valence top is in the majority spin, and the conduction bottom in the other.", "HSE06 can hold up moments and open a false gap in a compound of a 4d or 5d metal that is really a metal, as many ruthenates and molybdates are.", "The structure was relaxed as a metal's, since r²SCAN+U leaves it no gap.", "The remaining notes are on the crystal's structure and ground state.", "The crystal comes out as a metal with its U, which suits insulators: a U favours moments, and an order of charges or orbitals that would open a gap can be missed."]}, "run_times": {"this_property": ["HSE06 single point with band energies, 4 runs (9 atoms, 150 k-points, spin-polarised): from 45 s (bands at 6 k-points) to 72 s (bands at 19 k-points) on 16 vCPUs (Intel Xeon), summing to 3.9 min.", "PBEsol+U single point, 6 runs (9 atoms, 36 k-points, spin-polarised): 3 to 7 s each on 4 vCPUs, summing to 29 s.", "PBEsol+U search for the lowest filling of the orbitals (9 atoms, 36 k-points, spin-polarised, light settings): 50 s on 4 vCPUs (AMD EPYC).", "Together these used 67 vCPU-minutes."]}}